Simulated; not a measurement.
{"material": "amorphous SiO₂/largely crystalline HfO₂ with an oxide layer of 75% V and 25% Nb", "family": "dipole layers between amorphous silica and largely crystalline hafnia", "design": {"dopant": "V", "codopant": "Nb", "share": 25}, "added_cations_1e14_per_cm2": {"Nb": 1.81, "V": 5.44}, "method": "Learned potentials made this structure. NEP89 quenched the two films, and PET-MAD relaxed them, and then, with every mass set to 25 u, melted the middle of the stack at 5000 K, held it at 3200 K for 4.5 ps, cooled it to 1400 K in 9 ps and then to 100 K, and relaxed it. r²SCAN at 500 eV (PAW, Γ point, dipole correction) then relaxed it for up to 12 steps, towards 0.12 eV/Å. Atoms tagged 0 stayed where the potentials put them, and those tagged 2 moved as one body. The undoped stacks' and crystalline oxides' values were calculated beforehand in the DFT code, with the same PAW files. A threshold shift is the vacuum step of a blank, which is the same stack with a layer of HfO₂, less this stack's.", "check_against_measurements": "This method missed its check: for six elements, differences between mean shifts were 0.32 V off, where 0.25 was allowed and predicting no change gives 0.44. That supports a large change's direction, and not its size. The other quantities are unchecked. No measured shift was compared for Nb. No measured shift was compared for V.", "limits": "There is no silicon channel, gate metal or fixed charge, and the layer was put at the interface by hand. The potentials have no explicit long-range electrostatics. PET-MAD's energies favour large dipoles more than r²SCAN's do, so it probably exaggerates differences between layers. The slab's free faces can set its gap. The melt's height is fixed by an assumed volume for each oxide, which the added thickness mostly repeats.", "note": "This is one small glass. Its step scatters from glass to glass by 0.6 to 1.2 V, depending on the layer, so only the mean of many is a prediction. A state's shares are as the DFT code divides it among the atoms, and another division would give other shares.", "zero_of_the_shifts": "The blank only adds HfO₂ to HfO₂, which should shift nothing, yet its vacuum step lies 0.26 ± 0.05 V from that of the stack with no layer, for an unknown cause. So the zero of these shifts is unsure by about that much, and those from the blank were mostly more negative than the measured ones.", "threshold_shift_of_all_cells_V": {"mean": -0.271, "standard_error": 0.072, "cells": 125, "mean_from_the_stack_with_no_layer": -0.012}, "r2SCAN": {"vacuum_step_hafnia_less_silica_eV": -1.37, "slab_gap_eV": 2.132, "highest_filled_state_shares": {"O": 0.94, "Si": 0.0, "Hf": 0.05, "V": 0.0, "Nb": 0.0}, "lowest_empty_state_shares": {"O": 0.27, "Si": 0.0, "Hf": 0.02, "V": 0.69, "Nb": 0.02}, "threshold_shift_V": -0.31, "largest_force_left_eV_per_angstrom": 0.082, "dopants": {"Nb": {"effective_coordination_number": 4.62, "oxygen_bond_angstrom": 1.912, "share_of_its_oxygens_on_Si": 0.4, "share_of_its_oxygens_on_Hf": 0.4}, "V": {"effective_coordination_number": 4.05, "oxygen_bond_angstrom": 1.726, "share_of_its_oxygens_on_Si": 0.13, "share_of_its_oxygens_on_Hf": 0.65}}, "Si_O_Si_bridges": 43, "oxygens_on_one_Si": 10, "O_O_bonds": 0}, "structure_from_the_learned_potentials": {"cell_angstrom": [10.5, 10.5, 30.0], "elements": "O O Si O O Si O Si Si O O O Si O O O O O O O O O O Si O O O O O Si Si O Si Si O O O O Si O O O O Si Si O Si Si Si O O Si Si O Si O O O Si O O O Si O Si O O Si O O O Si O O Hf O O O Hf O Hf O O O O O O Hf O O Hf O O O O O Hf O Hf O Hf O Hf O Hf Hf O Hf Hf Hf O Hf O O Hf O O Hf O Hf O Hf O O O O O O O O Hf Hf O Hf O O O O Hf O Hf O O O O O O O V O O O Nb O O O O V O O O O O O V Nb V V O O O V", "tags": "1011100100000111101111000110011001011110001000101000001011010010000110101212212112111221121111211222112222122221212121221122122111121112222112121111111111111111111111111111", "positions_angstrom": [[2.725, 6.463, 15.139], [4.267, 9.809, 8.772], [2.591, 2.837, 10.547], [8.146, 0.042, 17.815], [1.501, 2.739, 11.767], [1.011, 0.326, 6.725], [6.202, 9.382, 6.851], [6.538, 10.38, 11.705], [4.406, 6.244, 7.193], [1.91, 1.123, 5.623], [3.037, 5.492, 7.584], [6.726, 3.792, 5.164], [10.164, 8.204, 6.612], [0.954, 6.442, 10.198], [7.56, 9.21, 11.27], [0.587, 0.346, 12.165], [8.422, 3.418, 11.499], [7.624, 4.59, 7.582], [2.028, 9.418, 10.347], [6.913, 0.274, 13.242], [3.94, 3.428, 11.23], [2.9, 1.34, 9.965], [8.337, 10.475, 7.842], [10.288, 6.881, 9.153], [7.386, 8.302, 8.89], [2.033, 3.814, 9.369], [5.049, 9.707, 11.804], [5.408, 3.419, 7.445], [9.9, 5.67, 8.147], [1.352, 9.46, 11.822], [4.14, 9.07, 13.028], [10.489, 1.35, 7.43], [3.357, 1.663, 6.15], [0.547, 6.62, 11.793], [8.288, 2.269, 6.51], [4.233, 7.447, 13.143], [1.86, 6.206, 12.645], [7.078, 6.582, 11.212], [7.717, 7.858, 10.404], [9.252, 4.658, 5.66], [2.946, 2.609, 7.431], [0.332, 9.541, 5.999], [2.581, 9.368, 12.845], [2.288, 4.052, 7.759], [7.985, 3.82, 6.192], [8.599, 2.178, 9.146], [7.611, 2.58, 10.373], [4.647, 9.438, 7.231], [2.8, 10.37, 9.29], [0.233, 6.815, 5.977], [1.908, 10.267, 7.949], [6.268, 4.406, 8.435], [8.918, 1.454, 7.748], [4.84, 5.424, 5.828], [4.672, 3.677, 12.672], [10.433, 8.205, 8.226], [5.197, 2.288, 16.289], [6.519, 3.667, 9.815], [7.622, 9.087, 7.505], [9.202, 7.327, 10.232], [4.16, 0.255, 6.378], [5.475, 5.844, 8.402], [1.091, 1.693, 12.931], [4.175, 7.852, 6.984], [10.364, 5.351, 6.615], [8.543, 8.26, 6.452], [1.026, 4.237, 6.758], [3.171, 6.261, 13.569], [3.882, 4.826, 13.502], [4.233, 2.712, 5.234], [6.788, 1.243, 10.862], [5.255, 3.833, 5.849], [8.376, 3.454, 20.835], [6.711, 0.79, 24.776], [1.515, 6.02, 20.666], [6.714, 4.289, 24.786], [1.46, 0.788, 24.777], [0.27, 0.712, 21.205], [2.755, 9.53, 24.408], [0.214, 0.984, 16.529], [6.819, 2.297, 20.586], [9.481, 2.538, 23.017], [3.683, 10.256, 19.395], [4.529, 9.88, 14.375], [3.041, 0.992, 16.92], [9.153, 7.79, 24.829], [6.759, 6.036, 22.824], [3.93, 1.174, 14.973], [3.008, 4.728, 20.582], [6.756, 9.54, 22.819], [6.617, 5.975, 20.581], [0.374, 4.338, 21.193], [8.93, 0.016, 14.957], [2.629, 7.945, 20.361], [6.76, 2.546, 22.822], [5.585, 4.114, 21.122], [8.438, 3.93, 17.831], [1.508, 6.034, 22.824], [2.758, 2.534, 24.41], [6.712, 7.791, 24.778], [4.415, 8.13, 19.398], [7.382, 7.882, 17.416], [8.007, 9.536, 24.403], [4.228, 9.532, 23.017], [0.094, 0.788, 23.303], [8.008, 2.536, 24.407], [0.266, 7.7, 21.29], [8.008, 6.037, 24.409], [2.757, 6.032, 24.412], [0.093, 7.787, 23.303], [3.901, 7.784, 24.834], [1.054, 9.376, 20.653], [3.906, 4.282, 24.836], [8.008, 5.399, 19.175], [5.342, 7.784, 23.306], [6.287, 9.486, 19.371], [4.23, 6.034, 23.024], [10.12, 2.611, 20.543], [1.46, 7.784, 24.779], [0.097, 4.287, 23.307], [9.886, 2.795, 18.623], [7.556, 9.321, 20.89], [9.152, 0.784, 24.828], [9.479, 9.538, 23.011], [6.856, 2.858, 18.555], [3.9, 0.779, 24.83], [1.51, 2.544, 22.823], [6.639, 4.551, 16.739], [5.371, 6.401, 19.156], [8.047, 0.736, 20.735], [9.208, 7.029, 18.655], [5.347, 4.286, 23.311], [5.154, 1.27, 21.194], [3.716, 2.935, 20.713], [4.708, 2.343, 13.577], [4.233, 2.536, 23.023], [1.506, 9.535, 22.82], [9.156, 4.285, 24.83], [5.342, 0.784, 23.304], [4.44, 2.738, 18.846], [7.293, 6.307, 15.855], [1.463, 4.286, 24.785], [3.238, 7.164, 17.831], [9.48, 6.037, 23.02], [10.333, 2.241, 13.848], [8.944, 5.772, 16.897], [4.968, 9.009, 17.436], [7.771, 5.538, 14.092], [7.312, 9.891, 14.675], [8.121, 7.448, 20.452], [9.952, 8.424, 17.083], [1.256, 10.231, 18.698], [7.854, 5.146, 12.284], [9.656, 9.201, 19.57], [0.408, 6.23, 19.036], [5.284, 6.708, 15.976], [2.216, 1.412, 14.053], [6.568, 9.377, 17.609], [4.002, 4.587, 17.019], [9.731, 5.766, 12.224], [7.346, 8.238, 14.658], [6.15, 4.271, 12.423], [8.7, 2.716, 16.016], [5.622, 7.85, 21.2], [3.774, 6.251, 16.546], [9.913, 10.056, 17.785], [9.676, 1.577, 15.33], [2.695, 0.797, 18.574], [2.157, 2.026, 19.733], [0.354, 8.227, 12.069], [6.487, 10.441, 16.037], [5.334, 3.416, 17.463]]}, "structure_after_r2SCAN": {"cell_angstrom": [10.5, 10.5, 30.0], "elements": "O O Si O O Si O Si Si O O O Si O O O O O O O O O O Si O O O O O Si Si O Si Si O O O O Si O O O O Si Si O Si Si Si O O Si Si O Si O O O Si O O O Si O Si O O Si O O O Si O O Hf O O O Hf O Hf O O O O O O Hf O O Hf O O O O O Hf O Hf O Hf O Hf O Hf Hf O Hf Hf Hf O Hf O O Hf O O Hf O Hf O Hf O O O O O O O O Hf Hf O Hf O O O O Hf O Hf O O O O O O O V O O O Nb O O O O V O O O O O O V Nb V V O O O V", "tags": "1011100100000111101111000110011001011110001000101000001011010010000110101212212112111221121111211222112222122221212121221122122111121112222112121111111111111111111111111111", "positions_angstrom": [[2.868, 6.565, 15.142], [4.267, 9.809, 8.772], [2.677, 2.858, 10.524], [8.382, 0.287, 17.698], [1.621, 2.751, 11.757], [1.011, 0.326, 6.725], [6.202, 9.382, 6.851], [6.586, 10.423, 11.695], [4.406, 6.244, 7.193], [1.91, 1.123, 5.623], [3.037, 5.492, 7.584], [6.726, 3.792, 5.164], [10.164, 8.204, 6.612], [0.978, 6.475, 10.187], [7.594, 9.25, 11.245], [0.67, 0.39, 12.266], [8.45, 3.427, 11.509], [7.624, 4.59, 7.582], [2.04, 9.485, 10.373], [7.059, 0.34, 13.2], [4.026, 3.462, 11.191], [2.979, 1.367, 9.931], [8.337, 10.475, 7.842], [10.288, 6.881, 9.153], [7.386, 8.302, 8.89], [2.063, 3.826, 9.37], [5.098, 9.775, 11.838], [5.408, 3.419, 7.445], [9.9, 5.67, 8.147], [1.4, 9.498, 11.863], [4.204, 9.119, 13.064], [10.489, 1.35, 7.43], [3.357, 1.663, 6.15], [0.607, 6.663, 11.789], [8.288, 2.269, 6.51], [4.325, 7.493, 13.132], [1.925, 6.276, 12.649], [7.117, 6.615, 11.22], [7.738, 7.883, 10.402], [9.252, 4.658, 5.66], [2.946, 2.609, 7.431], [0.332, 9.541, 5.999], [2.639, 9.367, 12.863], [2.288, 4.052, 7.759], [7.985, 3.82, 6.192], [8.599, 2.178, 9.146], [7.632, 2.606, 10.376], [4.647, 9.438, 7.231], [2.812, 10.392, 9.285], [0.233, 6.815, 5.977], [1.908, 10.267, 7.949], [6.268, 4.406, 8.435], [8.918, 1.454, 7.748], [4.84, 5.424, 5.828], [4.737, 3.744, 12.637], [10.433, 8.205, 8.226], [5.41, 2.509, 16.244], [6.543, 3.692, 9.818], [7.622, 9.087, 7.505], [9.223, 7.354, 10.234], [4.16, 0.255, 6.378], [5.475, 5.844, 8.402], [1.248, 1.747, 12.959], [4.175, 7.852, 6.984], [10.364, 5.351, 6.615], [8.543, 8.26, 6.452], [1.026, 4.237, 6.758], [3.25, 6.321, 13.56], [3.911, 4.861, 13.475], [4.233, 2.712, 5.234], [6.782, 1.279, 10.839], [5.255, 3.833, 5.849], [8.635, 3.786, 20.79], [7.009, 1.137, 24.736], [1.775, 6.356, 20.621], [7.012, 4.637, 24.746], [1.758, 1.135, 24.737], [0.538, 1.053, 21.17], [3.054, 9.878, 24.368], [0.437, 1.283, 16.516], [7.077, 2.628, 20.54], [9.78, 2.885, 22.977], [3.946, 10.581, 19.379], [4.583, 9.942, 14.403], [3.269, 1.274, 16.906], [9.451, 8.137, 24.789], [7.058, 6.384, 22.784], [4.12, 1.279, 14.965], [3.277, 5.068, 20.544], [7.054, 9.887, 22.779], [6.898, 6.299, 20.534], [0.641, 4.676, 21.15], [9.193, 0.258, 14.889], [2.89, 8.266, 20.318], [7.058, 2.894, 22.782], [5.854, 4.446, 21.075], [8.674, 4.214, 17.782], [1.806, 6.381, 22.784], [3.056, 2.881, 24.37], [7.01, 8.138, 24.738], [4.67, 8.429, 19.354], [7.603, 8.135, 17.368], [8.306, 9.884, 24.363], [4.526, 9.88, 22.977], [0.392, 1.135, 23.263], [8.307, 2.883, 24.367], [0.534, 8.044, 21.244], [8.306, 6.384, 24.37], [3.055, 6.379, 24.372], [0.391, 8.134, 23.264], [4.2, 8.131, 24.795], [1.32, 9.722, 20.62], [4.204, 4.63, 24.796], [8.261, 5.696, 19.12], [5.64, 8.132, 23.267], [6.56, 9.783, 19.305], [4.529, 6.382, 22.984], [10.376, 2.952, 20.505], [1.758, 8.131, 24.74], [0.395, 4.634, 23.267], [10.139, 3.112, 18.582], [7.835, 9.649, 20.836], [9.451, 1.132, 24.788], [9.778, 9.885, 22.971], [7.114, 3.112, 18.5], [4.199, 1.126, 24.79], [1.809, 2.891, 22.783], [6.848, 4.805, 16.73], [5.644, 6.722, 19.129], [8.301, 1.064, 20.669], [9.461, 7.314, 18.577], [5.645, 4.634, 23.271], [5.429, 1.598, 21.166], [3.965, 3.275, 20.706], [4.852, 2.405, 13.528], [4.531, 2.884, 22.983], [1.804, 9.882, 22.781], [9.454, 4.632, 24.79], [5.64, 1.132, 23.265], [4.694, 2.981, 18.838], [7.494, 6.524, 15.795], [1.762, 4.634, 24.745], [3.474, 7.424, 17.803], [9.779, 6.384, 22.98], [10.542, 2.45, 13.84], [9.167, 6.045, 16.824], [5.182, 9.278, 17.392], [7.865, 5.612, 14.076], [7.621, 10.042, 14.615], [8.383, 7.776, 20.36], [10.226, 8.707, 17.061], [1.517, 10.554, 18.668], [7.919, 5.186, 12.277], [9.902, 9.564, 19.553], [0.656, 6.534, 18.996], [5.471, 6.948, 15.92], [2.388, 1.459, 14.057], [6.794, 9.628, 17.549], [4.268, 4.841, 17.038], [9.8, 5.789, 12.202], [7.682, 8.382, 14.601], [6.198, 4.37, 12.405], [8.894, 2.989, 15.979], [5.902, 8.194, 21.159], [3.975, 6.478, 16.523], [10.163, 10.344, 17.759], [9.876, 1.838, 15.325], [2.953, 1.125, 18.569], [2.406, 2.355, 19.723], [0.39, 8.267, 12.073], [6.69, 10.598, 15.904], [5.574, 3.628, 17.424]]}, "run_times": ["melt and quench of 2 cells with the learned potential PET-MAD, 64 runs (172 atoms): 3,737 to 7,446 s each on 4 vCPUs (AMD EPYC, Intel Xeon).", "r²SCAN relaxation, 128 runs (172 atoms): 113 to 1,363 s each on 16 vCPUs (AMD EPYC, Intel Xeon).", "HSE06 single point, 4 runs (172 atoms): 660 to 1,230 s each on 16 vCPUs (AMD EPYC, Intel Xeon)."]}